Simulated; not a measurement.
{"formula": "Si", "space_group": "Fd-3m", "property": "the electronic and static permittivities, Born charges and optical vibrations at Γ", "method": {"name": "the dielectric response, starting from the crystal as relaxed in r²SCAN+D4", "program": "our DFT code", "run_in": "r²SCAN+D4", "as_run": ["Our DFT code calculated the response to a field by perturbation theory in r²SCAN, and the vibrations at Γ from displacements in r²SCAN+D4, for the relaxed crystal."], "by_quantity": ["birefringence: r²SCAN, of the electrons alone, at long wavelengths; in size", "electronic permittivity: r²SCAN", "refractive index: r²SCAN, of the electrons alone, at long wavelengths"], "in_general": "Perturbation theory gives the electronic permittivity and, except in most magnets, the Born charges. Where it can't take the ground state's functional, another stands in. Harmonic vibrations give the ions' part. Against measurements, r²SCAN's electronic permittivity was typically 5% off (HSE06's 2%), at worst 31% high or 66% low, and the top frequency 3%. Across 120 crystals, r²SCAN's static permittivity was typically 4% off below 20, and 21% above. Our DFT code gives the electrons' response and force constants. A repeat uses VASP. Our own scripts take slopes where runs give only forces or Berry phases, impose symmetry and sum rules, find the modes, and apply Gonze and Lee's formulas."}, "notes": ["Our DFT code calculated the response to a field by perturbation theory in r²SCAN, and the vibrations at Γ from displacements in r²SCAN+D4, for the relaxed crystal.", "The Born charges are zero by symmetry."], "structure": {"origin_choice": 2, "cell": {"a": 5.429}, "sites": [["Si", "8a", 0.125, 0.125, 0.125]], "relaxed_in": "r²SCAN+D4", "starting_structure": "a measured one from the Crystallography Open Database"}, "values": {"electronic_permittivity": "11.69 (in r²SCAN)", "static_permittivity": 11.7, "refractive_index": "3.419 (in r²SCAN)", "birefringence": "0 (in r²SCAN)", "lowest_optical_vibration_at_Γ_in_cm⁻¹": 523, "highest_vibration_at_Γ_without_the_longitudinal_shift_in_cm⁻¹": 523, "highest_vibration_at_Γ_with_the_longitudinal_shift_in_cm⁻¹": 523}, "notes_on_the_results": {"notes": ["Electronic permittivity ε∞, with the ions held: 11.69. Well below the gap and above the vibrations, the mean gives a refractive index of 3.419.", "No vibration is polar, so the static permittivity is the same.", "Optical vibrations at Γ in cm⁻¹: 523 (×3)."]}, "run_times": {"this_calculation": ["Our DFT code, r²SCAN+D4 finite-difference Γ-point phonons with their ground state (2 atoms, 7×7×7 k-mesh): 5 s on 4 vCPUs (Intel Xeon).", "Our DFT code, r²SCAN DFPT permittivity and Born charges with their ground state (2 atoms, 7×7×7 k-mesh, 8×8×8 k-mesh for the field's response in a reduced basis): 6 s on 4 vCPUs (Intel Xeon).", "Together these used 44 vCPU-seconds."]}}